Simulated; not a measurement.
{"formula": "Na2TiSe3", "space_group": "C2/m", "property": "Bader charges", "method": {"name": "r²SCAN, with Bader's analysis of the density", "program": "our DFT code", "known_error": "In our tests on over 100 crystals, our DFT code's and VASP's mean charges of an element differed by 0.01 e in the median, and by about 0.3 e at most, in perchlorates, where our DFT code's match a calculation with all the electrons."}, "notes": ["A Bader charge is not an oxidation state: in a salt it's usually smaller, and in an alloy it also counts how the atoms share the space.", "Our own script averages the atoms' charges, and gives any maximum of the density on a bond between two like atoms of a non-metal or metalloid to those atoms."], "values": {"mean_charges_e": {"Na": 0.85, "Ti": 1.79, "Se": -1.16}, "mean_basin_volumes_Å3": {"Na": 9.4, "Ti": 9.9, "Se": 35.4}}, "structure": {"cell": {"a": 6.75, "b": 11.73, "c": 7.187, "beta": 108.7}, "sites": [["Na", "2a", 0, 0, 0], ["Na", "2d", 0, 0.5, 0.5], ["Na", "4g", 0, 0.3464, 0], ["Ti", "4h", 0, 0.1703, 0.5], ["Se", "4i", 0.2024, 0, 0.7122], ["Se", "8j", 0.2416, 0.1854, 0.2839]], "relaxed_in": "r²SCAN", "starting_structure": "a calculated one from the Alexandria database"}, "ground_state": {"method": "r²SCAN", "program": "our DFT code", "energy_above_hull_meV_per_atom": 0, "magnetic_order": "none"}, "notes_on_the_results": {"notes": ["The remaining notes are on the crystal's structure and ground state.", "At its size, the gap in r²SCAN is typically 20 to 40% too narrow, by our tests, and can be under half the real one."]}, "run_times": {"this_property": ["Our DFT code, r²SCAN single point with Bader charges (12 atoms, 160 k-points): 36 s on 4 vCPUs (Intel Xeon)."]}}